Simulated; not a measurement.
{"formula": "Ac3V2N6", "space_group": "I4/mmm", "property": "relaxed structure and formation energy", "method": {"name": "r²SCAN", "program": "dft", "known_error": "On compounds other than oxides and halides in our tests, it missed measured formation enthalpies by 0.06 eV per atom and volumes by 1.6% on average. Its competing phases and elements may have used any of our builds."}, "notes": ["A learned potential took the relaxation's first steps, and DFT finished it. No distortion of lower symmetry was looked for, except any that an order of spins or orbitals brings, so the crystal may be unstable against one.", "In our tests the cohesive energies of 22 transition metals missed by 0.4 eV per atom on average, and a compound carries its elements' errors in proportion.", "The states at the Fermi level are averaged over about 0.1 eV.", "A label such as Ac1 counts that element's sites, in the structure's order.", "The formation energy is relative to fcc Ac, bcc V and N₂ molecules.", "Our list of phases has no other structure of this formula, so none was compared.", "Actinium has no stable isotope, so this crystal is radioactive."], "structure": {"cell": {"a": 3.973, "c": 20.852}, "sites": [["Ac", "2a", 0, 0, 0], ["Ac", "4e", 0, 0, 0.1771], ["V", "4e", 0, 0, 0.3964], ["N", "4e", 0, 0, 0.3104], ["N", "8g", 0, 0.5, 0.0883]], "relaxed_in": "r²SCAN", "before_relaxation": {"source": "a calculated one from the Alexandria database", "space_group": "I4/mmm", "cell": {"a": 3.986, "c": 20.862}, "sites": [["Ac", "2a", 0, 0, 0], ["Ac", "4e", 0, 0, 0.1772], ["V", "4e", 0, 0, 0.3967], ["N", "4e", 0, 0, 0.3097], ["N", "8g", 0, 0.5, 0.0879]]}}, "values": {"formation_energy_eV_per_atom": -1.418, "energy_above_hull_meV_per_atom": 0, "cohesive_energy_eV_per_atom": 5.84, "band_gap_eV": 0.0, "states_at_fermi_level_per_eV_per_atom": 0.23, "unenhanced_sommerfeld_coefficient_mJ_per_K2_per_mol_of_atoms": 0.54, "density_g_per_cm3": 8.75, "volume_Å3_per_atom": 14.96, "magnetic_order": "none", "formation_energy_with_spin_orbit_eV_per_atom": -1.416, "band_gap_with_spin_orbit_eV": 0.0, "states_at_fermi_level_with_spin_orbit_per_eV_per_atom": 0.23, "dimensions_of_bonding": 3, "is_polar": false, "nearest_neighbours_Å": {"V–N": 1.79, "Ac–N": 2.71}, "neighbours": {"Ac1": "8 N at 2.71 Å, 8 V at 3.54 Å and 6 Ac (2 at 3.69 and 4 at 3.97 Å) [distorted AcN₈ cube]", "Ac2": "9 N (4 at 2.72, 1 at 2.78 and 4 at 2.82 Å), 4 V at 3.20 Å and 9 Ac (1 at 3.69, 4 at 3.97 and 4 at 4.14 Å)", "V": "5 N (1 at 1.79 and 4 at 2.01 Å) and 8 Ac (4 at 3.20 and 4 at 3.54 Å)", "N1": "1 V at 1.79 Å and 5 Ac (1 at 2.78 and 4 at 2.82 Å)", "N2": "2 V at 2.01 Å (162° apart) and 4 Ac (2 at 2.71 and 2 at 2.72 Å)"}, "shortest_distances_of_other_pairs_Å": {"V–V": 3.97}, "lowest_mixture_of_other_formulas": [{"formula": "Ac2V2N5", "space_group": "P1", "share_of_atoms": 0.818, "formation_energy_eV_per_atom": -1.4, "structure_is_from": "Alexandria"}, {"formula": "AcN", "space_group": "P6_3mc", "share_of_atoms": 0.182, "formation_energy_eV_per_atom": -1.291, "structure_is_from": "the Materials Project"}], "energy_above_that_mixture_meV_per_atom": -38}, "notes_on_the_results": {"notes": ["The values with spin–orbit coupling rest on a further run, with no atom moved. All the others leave it out. The coupling's change in the states at the Fermi level is only rough, above all near a band's edge, since its tetrahedra aren't corrected for the bands' curvature.", "The hull is built from a list of measured and predicted phases of these elements, in the same method. Most of those were relaxed by a learned potential and then loosely by DFT, which in a few left the potential's cell as it was. Where a further search of such a phase's structure and magnetic order ended lower and lowers the hull, that result counts.", "Through its 8 N, Ac1 shares faces with 2 Ac, edges with 4 Ac and 8 V, and corners with 8 Ac. Through its 9 N, Ac2 shares faces with 5 Ac and 4 V, edges with 4 Ac, and corners with 8 Ac and 1 V. Through its 5 N, V shares faces with 4 Ac, edges with 4 Ac, and corners with 1 Ac and 4 V (V–N–V 162°).", "The relaxed crystal is itself among the listed phases, one built by analogy with a form of La₃V₂N₆.", "No lower state came from starting with parallel spins. The first, coarse run had moments, which died in the relaxation."]}, "run_times": {"relaxation_and_ground_state": ["The learned potential PET-OMat, first guess at the structure, which DFT may not use (11 atoms): 10 s on 4 vCPUs (Intel Xeon).", "r²SCAN single point, 5 runs (11 atoms): from 19 s (243 k-points, light settings) to 90 s (243 k-points, spin-polarised, light settings) on 4 vCPUs (Intel Xeon), summing to 3.7 min.", "r²SCAN relaxation, 2 runs (11 atoms, 256 k-points, spin-polarised, 10 steps): 3.0 to 3.7 min each on 16 vCPUs (Intel Xeon).", "r²SCAN single point with band energies (11 atoms, 256 k-points, bands at 157 k-points): 7 s on 16 vCPUs (AMD EPYC).", "r²SCAN single point with density of states (11 atoms, 144 k-points, 1,152-point k-mesh for the density of states): 39 s on 4 vCPUs (Intel Xeon).", "r²SCAN+SOC single point with density of states (11 atoms, 144 k-points, 1,152-point k-mesh for the density of states): 1.8 min on 16 vCPUs (Intel Xeon).", "Together these used 2.6 vCPU-hours."]}}